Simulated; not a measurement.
{"formula": "Eu11Zn6As12", "space_group": "C2/m", "property": "orbital make-up of the electronic states", "method": {"name": "r²SCAN+rVV10, with Löwdin's projections of the states", "program": "our DFT code", "known_error": "In our tests on 61 crystals, our DFT code and VASP agreed within 0.05 eV on a centre and 1 point on a share nine times in ten, but another choice of orbitals often changes a share by 10 to 60% of itself, and typically moves a centre by 0.1 eV, or by 0.3 for an early metal's d and 0.7 for a metal's p."}, "notes": ["Our DFT code projects the states on free atoms' orbitals, made orthogonal by Löwdin's method, and our own script averages over energy, so counts and shares are approximate.", "A shell's centre is the mean energy of the middle 80% of its filled states, over all its element's atoms, and its marks are the means around their 10% and 90% points. Its count includes its share of the bonds, so a formally empty shell has one too.", "In our tests against measurement (in arXiv:1505.05245 and arXiv:2007.11150), r²SCAN put the d states of Zn and Cd 1.6 to 3.2 eV too high.", "Energies are from the Fermi level, and states are counted down to −12 eV, or −17 for Eu 5d, Zn 3d, As 4s and As 4p. A shell may have gaps between its marks, so its centre is a mean and needn't be a level. Weight in a distant band can pull a mark far out, and the centre too.", "Densities of states are of both spins, and are converged to about 5%, except beside narrow peaks and in dips. Those at the Fermi level are averaged over about 0.1 eV, so beside a steep edge they take in its tail.", "The rest of the states lies in shells that aren't named, such as most elements' outer s, or in no orbital, as between the atoms. Most metals' empty p shells aren't projected on, so their neighbours' counts and shares take in part of that weight.", "The d shell of Eu is wide enough to take in part of the neighbours' states, so its weight in the filled states and at the Fermi level can be too high.", "These states are calculated without spin–orbit coupling, which would split Eu 4f.", "The remaining notes are on the crystal's structure and ground state.", "r²SCAN can make the volume of a compound of divalent Eu 5% too small."], "caution": "The crystal's structure or ground state is in some doubt; see the notes after the results.", "structure": {"cell": {"a": 29.989, "b": 4.27, "c": 11.521, "beta": 110.18}, "sites": [["Eu", "2a", 0, 0, 0], ["Eu", "4i", 0.0171, 0, 0.6761], ["Eu", "4i", 0.1133, 0, 0.5135], ["Eu", "4i", 0.1258, 0, 0.0205], ["Eu", "4i", 0.198, 0, 0.3475], ["Eu", "4i", 0.2814, 0, 0.1374], ["Zn", "4i", 0.2211, 0, 0.6657], ["Zn", "4i", 0.4004, 0, 0.2497], ["Zn", "4i", 0.4524, 0, 0.7575], ["As", "4i", 0.0864, 0, 0.2376], ["As", "4i", 0.1457, 0, 0.7857], ["As", "4i", 0.2938, 0, 0.8561], ["As", "4i", 0.3067, 0, 0.456], ["As", "4i", 0.4547, 0, 0.1203], ["As", "4i", 0.4565, 0, 0.491]], "relaxed_in": "r²SCAN+rVV10", "starting_structure": "a measured one from the Crystallography Open Database"}, "values": {"filled_shells": {"Eu 5d": {"electrons_per_atom": 1.7, "centre_eV": null, "lower_mark_eV": null, "upper_mark_eV": -1.1}, "Eu 4f": {"electrons_per_atom": 6.9, "centre_eV": -0.38, "lower_mark_eV": -0.5, "upper_mark_eV": -0.2}, "Zn 3d": {"electrons_per_atom": 10.0, "centre_eV": -8.08, "lower_mark_eV": -8.2, "upper_mark_eV": -7.8}, "As 4s": {"electrons_per_atom": 1.5, "centre_eV": -11.18, "lower_mark_eV": -12.1, "upper_mark_eV": -8.2}, "As 4p": {"electrons_per_atom": 3.9, "centre_eV": -2.97, "lower_mark_eV": -5.3, "upper_mark_eV": -1.7}}, "states_at_the_fermi_level_per_eV_per_atom": 0.21, "mean_states_per_eV_per_atom_in_ranges_from_the_fermi_level": {"−1.5 to 0 eV": 1.82, "−0.3 to 0 eV": 2.12, "0 to 0.3 eV": 0.18, "0 to 1.5 eV": 0.4}, "shares_at_the_fermi_level_percent": {"Eu 4f": 66, "Eu 5d": 17, "As 4p": 12, "As 4s": 1, "the rest": 4}, "states_at_the_fermi_level_per_eV_per_atom_of_its_element": {"Eu 5d": 0.096, "Eu 4f": 0.37, "Zn 3d": 0.002, "As 4s": 0.006, "As 4p": 0.064}}, "ground_state": {"method": "r²SCAN+rVV10", "program": "our DFT code", "energy_above_hull_meV_per_atom": 0, "magnetic_order": "ferromagnetic"}, "notes_on_the_results": {"notes": ["Part of Eu 5d lies far down, among the s bands, which pull its lower mark down to −11.2 eV, and can pull its centre too, which comes out at −4.05 eV, so neither is given as a value.", "Within 1.5 eV of the Fermi level the density of states, per eV and atom and averaged over about 0.1 eV, is highest (8.42) at −0.40 eV. It stays above half of that from −0.53 to −0.23 eV. Within 1.5 eV of the Fermi level it is lowest (0.045) at −1.00 eV.", "The remaining notes are on the crystal's structure and ground state.", "r²SCAN puts europium's filled 4f states too high, which often closes a gap, and then makes its magnetic order unreliable. In that functional the crystal's electrons nearly fill whole bands, so the real one may well be a semiconductor.", "r²SCAN+rVV10 can choose the wrong magnetic order in a metal."]}, "run_times": {"this_property": ["Our DFT code, r²SCAN+rVV10 single point with density of states (29 atoms, 324 k-points, 1,536-point k-mesh for the density of states, spin-polarised): 59 min on 16 vCPUs (AMD EPYC)."]}}